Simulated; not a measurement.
{"molecule": "SnF2(NH2)2", "what": "The cross section and rate for the ionisation of diamidodifluorotin by electrons, with its polarisability, in the gas", "formula": "H4F2N2Sn", "ligands": {"NH2": "amido"}, "about": "Each species is calculated as one molecule in vacuum, in its lowest form found. Molecules are chosen to fill series, and some have never been made.", "series": ["The ions of MF2(NH2)2, in the gas", "The ions of Sn(NH2)2X2, in the gas", "The ions of SnF2X2, in the gas", "The ions of SnFₙ(NH2)2, in the gas", "The ions of SnF₄₋ₙ(NH2)ₙ, in the gas", "The ions of SnF2(NH2)ₙ, in the gas"], "method": {"structure": "The lowest form found of the neutral, a singlet, from starts that the learned potential OrbMol-v2 proposed. It was relaxed in ωB97X-D3(BJ), in PySCF.", "cross_section": "The binary-encounter-Bethe (BEB) model of Kim and Rudd (Phys. Rev. A 50, 3954), a formula with no fitted constant, on the binding and kinetic energies of Hartree–Fock orbitals from PySCF 2.15.1. Those are in def2-TZVP. The level with the largest share (74%) of the orbital that ωB97X-D3(BJ)'s ion lacks is moved to ωB97M-V's vertical ionisation energy, as is any that lies above that, and the others keep Hartree–Fock's energies, which are often too deep. The rates depend strongly on those levels, so they're rougher than the peak. It's the total over all the ions that a collision gives, but leaves out excitation followed by autoionisation. Orbitals of like energies are listed together. Atoms beyond Ne have that basis uncontracted, and SBKJC core potentials, after Huo and Kim (Chem. Phys. Lett. 319, 576). Ionisation from those cores is left out.", "on_G₀W₀'s_levels": "The same sum, on ωB97X-D3(BJ)'s orbitals in that basis, with their binding energies from PySCF's G₀W₀ (density-fitted, by analytic continuation), and with no level moved. Each estimates a band of the photoelectron spectrum, without spin–orbit coupling, though beyond about 20 eV a real band often breaks up into satellites. Levels that DFT puts deeper than 40 eV only keep DFT's energies, and are marked so. A level's make-up is Löwdin's, in the free atoms' orbitals.", "dipole_and_polarisability": "ωB97M-V without its VV10 term, in PySCF, with all electrons in x2c-TZVPPall and diffuse functions. The polarisability is the electronic part alone, from the dipole in small static fields."}, "checks_against_measurements": ["On 13 measured peak cross sections of main-group molecules (etchants, CO2 and halides of Si, Ga, Ge and Sn), BEB on Hartree–Fock's levels is off by a mean of 1.54 Å² (20.6%), and it misses the limits that were set beforehand (20% in values, 50% in their differences, and 85% of those with the right sign). Its mean signed error is -9.8%, and its largest is 3.71 Å². Its differences between related molecules are 38% off, and 10 of the 11 that are clearly not zero have the right sign. On those 13, BEB on G₀W₀'s levels is off by 22.7%, and misses the limits too. On 7 more (alcohols, oxides of nitrogen and C2H2), which are too few to judge, the two are off by 12.5% and 20.6%, or 16.1% and 19.5% with a rough value for SiMe4.", "The rates, and the cross sections away from the peak, aren't checked.", "On 240 measured photoelectron bands up to 20 eV, of 50 small closed-shell molecules with no metal (matched in order), G₀W₀ is off by a mean of 0.24 eV (1.6%) and at most 1.0 eV, which passes the limit of 3% that was set beforehand. On 58 measured first bands of closed shells, many with heavy atoms, G₀W₀ is off by a mean of 0.15 eV (1.3%) and at most 0.5 eV, which passes the limit of 3% that was set beforehand. Radicals' aren't checked.", "On 16 measured polarisabilities (of hydrides, halides, three metallocenes and OsO4), ωB97M-V is off by a mean of 0.31 Å³ (3.6%), which passes the limit of 6% that was set beforehand, as do its trends. It had no case like this one, so this counts as unchecked."], "vertical_ionisation_energy_eV": {"ωB97M-V": 10.81, "PBE0-D3(BJ)": 10.35, "r²SCAN-D4": 10.05, "B2GP-PLYP-D3(BJ)": 10.8, "CCSD(T)": 10.87}, "Hartree–Fock_orbitals_[binding_eV,kinetic_eV,electrons]": [[12.0, 42.3, 2, "moved to the ionisation energy"], [12.2, 40.9, 2], [14.7, 44.8, 2], [15.9, 60.3, 2], [16.4, 83.2, 4], [17.1, 72.4, 6], [18.4, 36.5, 4], [19.7, 50.6, 2], [31.2, 48.5, 4], [41.4, 104.1, 4], [423.8, 601.9, 4], [714.3, 1013.4, 4]], "BEB_cross_section_Å²": {"12 eV": 0.11, "15 eV": 0.604, "20 eV": 2.09, "30 eV": 5.14, "50 eV": 8.13, "70 eV": 9.16, "100 eV": 9.39, "200 eV": 8.04, "500 eV": 5.02, "1000 eV": 3.12}, "its_peak": {"eV": 92, "Å²": 9.41}, "BEB_rate_coefficient_for_Maxwellian_electrons_m³_per_s": {"kT = 2 eV": {"value": 9.4e-17, "with_the_methods'_highest_and_lowest_ionisation_energies": [9.2e-17, 1.3e-16]}, "kT = 3 eV": {"value": 9.6e-16, "with_the_methods'_highest_and_lowest_ionisation_energies": [9.4e-16, 1.2e-15]}, "kT = 5 eV": {"value": 7.8e-15, "with_the_methods'_highest_and_lowest_ionisation_energies": [7.7e-15, 8.6e-15]}, "kT = 10 eV": {"value": 5e-14, "with_the_methods'_highest_and_lowest_ionisation_energies": [5e-14, 5.2e-14]}}, "on_G₀W₀'s_levels": {"G₀W₀_levels_[binding_eV,kinetic_eV,electrons,make-up]": [[11.1, 43.9, 4, "88% N 2p"], [13.6, 62.1, 2, "45% N 2p, 44% F 2p"], [14.3, 82.1, 6, "94% F 2p"], [15.2, 61.5, 4, "60% F 2p, 26% N 2p"], [15.3, 70.8, 2, "76% F 2p"], [17.4, 36.3, 4, "64% N 2p, 30% H 1s"], [18.1, 42.6, 2, "33% N 2p, 32% F 2p"], [27.3, 49.3, 4, "62% N 2s, 28% H 1s"], [35.5, 104.5, 4, "90% F 2s"], [392.5, 601.4, 4, "100% N 1s", "DFT's"], [672.6, 1012.9, 4, "100% F 1s", "DFT's"]], "BEB_cross_section_Å²": {"12 eV": 0.153, "15 eV": 0.796, "20 eV": 2.87, "30 eV": 6.26, "50 eV": 9.51, "70 eV": 10.6, "100 eV": 10.7, "200 eV": 9.08, "500 eV": 5.62, "1000 eV": 3.48}, "its_peak": {"eV": 89, "Å²": 10.8}, "BEB_rate_coefficient_for_Maxwellian_electrons_m³_per_s": {"kT = 2 eV": 1.3e-16, "kT = 3 eV": 1.3e-15, "kT = 5 eV": 1e-14, "kT = 10 eV": 6.1e-14}, "agreement": "Its first level, at 10.99 eV, is 2% above ωB97M-V's vertical ionisation energy. Its peak is 14% above that on Hartree–Fock's levels, and its rate at kT = 3 eV is 33% above theirs."}, "in_ωB97M-V": {"dipole_moment_D": 2.6, "mean_polarisability_Å³": 7.9}, "atoms_in_ωB97X-D3(BJ)_Å": "Sn 0.000 0.000 0.000; F 0.537 0.932 -1.582; F -0.497 1.410 1.194; N 1.454 -0.962 0.943; H 2.103 -0.356 1.427; H 1.969 -1.623 0.377; N -1.490 -1.164 -0.591; H -2.025 -1.589 0.155; H -2.120 -0.727 -1.250", "run_times": ["ωB97X-D3(BJ) relaxations of a neutral species, with its vibrations, and its single points in four functionals and with spin–orbit coupling, and its ions at that structure, its Hartree–Fock orbitals and its dipole in small fields, in PySCF (9 atoms): 865 s on 4 vCPUs (AMD EPYC).", "ωB97X-D3(BJ) single points of a neutral and its cation, with the neutral's Hartree–Fock orbitals and G0W0 levels, in PySCF (9 atoms): 120 s on 4 vCPUs (Intel Xeon)."]}